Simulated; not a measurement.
{"material": "amorphous Ta₂Zr₂O₉ on Si", "family": "amorphous insulators on silicon, germanium and other cubic channels", "design": {"channel": "Si", "host": "Zr", "guest": "Ta", "share": 0.5, "nitrogen": 0}, "what": "one cell of amorphous Ta₂Zr₂O₉", "formula": "Ta16Zr16O72", "method": "Quenched from the melt with the learned potential PET-MAD, which also gave the vibrations, and relaxed with its cell in r²SCAN (our DFT code). The gap with vibrations is from one snapshot, so its difference from the gap at rest is noisy. A gap is at Γ. It passes over one filled level for every 20 anions, and up to as many empty ones that are spread over fewer than ten atoms. The optical permittivity is from r²SCAN in VASP.", "check_against_measurements": {"summary": "This method failed its check, against internal photoemission from one group on 12 channels and photoemission from seven groups on silicon. Between channels, a change in the insulator's conduction edge over the channel's valence edge was 0.68 eV off (root mean square), where 0.5 was allowed and predicting no change gives 0.70. A change of insulator was 0.69 eV off for electrons, against 0.64, and 0.87 for holes, against 0.92. Without silica, both were about twice as far off as predicting no change. Against internal photoemission, the conduction edges of insulators other than silica lay 0.5 eV too low on silicon, on average, and 0.5 eV too high on germanium. Barriers for holes were 0.7 eV too high on average, and Al₂O₃'s and HfO₂'s on silicon 0.9 to 2.3 eV too high. Nine of the alloy channels weren't compared, SiGe among them. The channel's gap, which the barrier for electrons subtracts, is unchecked, as are the density, the permittivity and the bonds.", "properties": {}}, "caveats": ["By our own rule, a cell is partly crystallised if its cations' strongest Bragg peak is over half a perfect crystal's. Glassy ones have 0.15 to 0.4 of it, and some lie between.", "The hybrid's gaps of these glasses can miss those of real films by about 2 eV either way. Silica's is 9.9 eV against a measured 8.9 (Afanas'ev and Stesmans, 2000)."], "quench_ps": 13.8, "partly_crystallised": false, "density_g_cm3": 6.256, "optical_permittivity_zz": 4.072, "gap_ev": {"r2scan": 4.153, "hse06": 5.216, "dielectric_dependent_pbe0": 5.942, "dielectric_dependent_pbe0_with_vibrations": 5.658}, "cations": {"Ta": {"anions_around": 5.312, "median_bond_angstrom": 1.92}, "Zr": {"anions_around": 6.5, "median_bond_angstrom": 2.142}}, "largest_force_left_ev_angstrom": 0.04, "structure_from_learned_potential": {"lattice_angstrom": [[11.361, 0.0, 0.0], [0.0, 11.361, 0.0], [0.0, 0.0, 11.361]], "sites_fractional": [["O", 0.0735, 0.1114, 0.4922], ["Ta", 0.3449, 0.1174, 0.3015], ["Zr", 0.2982, 0.5473, 0.7709], ["Ta", 0.0383, 0.6826, 0.3402], ["O", 0.3814, 0.7202, 0.357], ["O", 0.1247, 0.1677, 0.2606], ["O", 0.1415, 0.6762, 0.0626], ["Ta", 0.6661, 0.5475, 0.3238], ["Ta", 0.3654, 0.8378, 0.4709], ["O", 0.4907, 0.8168, 0.854], ["O", 0.8011, 0.008, 0.7066], ["O", 0.2913, 0.2578, 0.3659], ["Ta", 0.558, 0.7009, 0.7144], ["Zr", 0.3419, 0.0805, 0.0107], ["O", 0.8448, 0.4693, 0.6738], ["O", 0.7688, 0.9784, 0.055], ["O", 0.4863, 0.4234, 0.0492], ["O", 0.5174, 0.8849, 0.361], ["Zr", 0.8588, 0.3569, 0.8362], ["O", 0.6441, 0.0063, 0.8851], ["Zr", 0.8979, 0.8895, 0.1561], ["Ta", 0.6949, 0.1158, 0.767], ["O", 0.9841, 0.9384, 0.3279], ["O", 0.579, 0.8485, 0.1185], ["O", 0.549, 0.37, 0.7089], ["O", 0.7534, 0.5113, 0.1886], ["O", 0.2549, 0.4322, 0.1776], ["O", 0.0132, 0.6508, 0.504], ["O", 0.1631, 0.3548, 0.985], ["Ta", 0.4957, 0.7571, 0.2292], ["O", 0.1598, 0.7788, 0.292], ["O", 0.2276, 0.9267, 0.6951], ["Zr", 0.148, 0.3636, 0.3248], ["O", 0.5255, 0.4776, 0.3913], ["O", 0.7681, 0.2639, 0.7074], ["O", 0.7481, 0.4654, 0.9061], ["O", 0.3575, 0.2471, 0.9132], ["Ta", 0.3425, 0.8849, 0.8211], ["O", 0.6502, 0.7136, 0.3393], ["O", 0.2487, 0.4875, 0.4148], ["O", 0.8231, 0.7644, 0.0278], ["O", 0.6564, 0.2892, 0.4676], ["Zr", 0.6675, 0.839, 0.9633], ["O", 0.0411, 0.3788, 0.468], ["O", 0.1427, 0.5704, 0.6786], ["O", 0.6954, 0.1898, 0.197], ["Ta", 0.9934, 0.095, 0.3437], ["O", 0.6636, 0.0332, 0.4749], ["O", 0.2273, 0.7759, 0.5227], ["Ta", 0.3884, 0.4566, 0.4867], ["O", 0.6978, 0.7793, 0.7691], ["O", 0.2734, 0.376, 0.7562], ["Zr", 0.1465, 0.258, 0.8269], ["O", 0.3183, 0.9939, 0.4249], ["O", 0.505, 0.1354, 0.3238], ["O", 0.4692, 0.8067, 0.6072], ["O", 0.9609, 0.7264, 0.7413], ["O", 0.343, 0.2164, 0.1431], ["O", 0.0533, 0.9035, 0.0886], ["Ta", 0.1197, 0.0538, 0.6424], ["O", 0.3096, 0.9949, 0.1791], ["O", 0.0323, 0.3467, 0.1742], ["O", 0.9087, 0.7312, 0.2554], ["O", 0.2763, 0.9049, 0.9681], ["O", 0.1614, 0.1298, 0.9917], ["Zr", 0.0065, 0.4828, 0.6006], ["Zr", 0.203, 0.8247, 0.1235], ["Zr", 0.8525, 0.8412, 0.6718], ["Zr", 0.4685, 0.595, 0.0116], ["O", 0.6313, 0.6586, 0.9759], ["O", 0.387, 0.5648, 0.6088], ["Ta", 0.0409, 0.2044, 0.0862], ["O", 0.3045, 0.5233, 0.957], ["O", 0.0678, 0.5414, 0.2652], ["Ta", 0.3349, 0.3578, 0.0479], ["O", 0.7586, 0.9387, 0.2796], ["Ta", 0.6829, 0.882, 0.405], ["O", 0.3896, 0.3111, 0.5564], ["O", 0.0338, 0.1204, 0.7588], ["O", 0.5376, 0.6018, 0.1899], ["Ta", 0.6745, 0.1649, 0.3698], ["O", 0.6301, 0.5888, 0.6266], ["O", 0.0282, 0.3687, 0.753], ["Zr", 0.419, 0.2508, 0.7217], ["O", 0.9369, 0.0996, 0.1622], ["O", 0.7601, 0.5, 0.4444], ["O", 0.0177, 0.9091, 0.6198], ["O", 0.518, 0.0934, 0.0543], ["O", 0.8456, 0.161, 0.3802], ["O", 0.7771, 0.8079, 0.5196], ["Zr", 0.1196, 0.7542, 0.667], ["O", 0.2565, 0.7305, 0.7905], ["O", 0.9547, 0.514, 0.992], ["O", 0.388, 0.0424, 0.8336], ["Zr", 0.1064, 0.5099, 0.0788], ["Zr", 0.7954, 0.58, 0.029], ["Ta", 0.6761, 0.1165, 0.0489], ["O", 0.7246, 0.2126, 0.9194], ["O", 0.2417, 0.1633, 0.6912], ["O", 0.5537, 0.1309, 0.6907], ["O", 0.958, 0.2501, 0.9515], ["O", 0.3776, 0.7316, 0.109], ["O", 0.4726, 0.5982, 0.8182], ["Zr", 0.6878, 0.4111, 0.6058]]}, "structure_after_r2scan": {"lattice_angstrom": [[11.475, -0.052, 0.142], [-0.052, 11.435, 0.209], [0.142, 0.209, 11.146]], "sites_fractional": [["O", 0.0694, 0.112, 0.4893], ["Ta", 0.3466, 0.1148, 0.3057], ["Zr", 0.2957, 0.5489, 0.7699], ["Ta", 0.0346, 0.68, 0.3364], ["O", 0.3796, 0.7148, 0.3614], ["O", 0.1195, 0.1646, 0.2578], ["O", 0.144, 0.6778, 0.0708], ["Ta", 0.6658, 0.5516, 0.3202], ["Ta", 0.365, 0.8321, 0.4734], ["O", 0.4915, 0.8172, 0.8548], ["O", 0.8007, 0.0091, 0.6922], ["O", 0.2798, 0.2424, 0.3744], ["Ta", 0.5632, 0.7036, 0.7175], ["Zr", 0.3452, 0.0831, 0.0121], ["O", 0.8435, 0.4705, 0.6736], ["O", 0.773, 0.978, 0.0483], ["O", 0.4821, 0.4289, 0.05], ["O", 0.5125, 0.8841, 0.3552], ["Zr", 0.8562, 0.3504, 0.8339], ["O", 0.644, 0.0077, 0.8816], ["Zr", 0.8983, 0.8879, 0.1512], ["Ta", 0.6972, 0.1152, 0.7553], ["O", 0.9804, 0.9299, 0.3313], ["O", 0.5783, 0.85, 0.1131], ["O", 0.5492, 0.3657, 0.709], ["O", 0.7541, 0.5147, 0.1843], ["O", 0.2525, 0.4223, 0.1817], ["O", 0.0064, 0.6513, 0.5021], ["O", 0.1644, 0.3526, 0.9862], ["Ta", 0.4929, 0.757, 0.228], ["O", 0.1606, 0.778, 0.3002], ["O", 0.2238, 0.9321, 0.705], ["Zr", 0.1436, 0.3563, 0.3315], ["O", 0.528, 0.476, 0.3903], ["O", 0.7701, 0.265, 0.6981], ["O", 0.7551, 0.4608, 0.9086], ["O", 0.3655, 0.2497, 0.914], ["Ta", 0.3468, 0.8893, 0.8214], ["O", 0.6444, 0.715, 0.3388], ["O", 0.2503, 0.4761, 0.4137], ["O", 0.8233, 0.7669, 0.0227], ["O", 0.6616, 0.2904, 0.4643], ["Zr", 0.6712, 0.8397, 0.9584], ["O", 0.0389, 0.3816, 0.4764], ["O", 0.1393, 0.5793, 0.689], ["O", 0.6969, 0.1858, 0.1922], ["Ta", 0.9874, 0.0862, 0.3422], ["O", 0.6553, 0.0291, 0.472], ["O", 0.2289, 0.7723, 0.5369], ["Ta", 0.3887, 0.4569, 0.4867], ["O", 0.7007, 0.7856, 0.7664], ["O", 0.2731, 0.3784, 0.7567], ["Zr", 0.1434, 0.2603, 0.8257], ["O", 0.318, 0.989, 0.4329], ["O", 0.5035, 0.1416, 0.3289], ["O", 0.4735, 0.8053, 0.6064], ["O", 0.9566, 0.7296, 0.7484], ["O", 0.3445, 0.2141, 0.1451], ["O", 0.0555, 0.9017, 0.0845], ["Ta", 0.1194, 0.0588, 0.6427], ["O", 0.3098, 0.9938, 0.1833], ["O", 0.0308, 0.3464, 0.1773], ["O", 0.9067, 0.7275, 0.2495], ["O", 0.2831, 0.9095, 0.9718], ["O", 0.1649, 0.1327, 0.9904], ["Zr", 0.0064, 0.4894, 0.6044], ["Zr", 0.2025, 0.825, 0.1267], ["Zr", 0.8555, 0.8431, 0.6655], ["Zr", 0.4672, 0.5997, 0.0097], ["O", 0.6333, 0.6582, 0.967], ["O", 0.3841, 0.5651, 0.606], ["Ta", 0.0453, 0.2062, 0.0885], ["O", 0.3, 0.5247, 0.9624], ["O", 0.0703, 0.5385, 0.269], ["Ta", 0.3344, 0.3587, 0.0476], ["O", 0.7578, 0.9344, 0.2754], ["Ta", 0.6765, 0.88, 0.4034], ["O", 0.3924, 0.3099, 0.555], ["O", 0.0305, 0.1233, 0.7581], ["O", 0.5391, 0.6057, 0.1869], ["Ta", 0.6728, 0.1659, 0.3692], ["O", 0.6307, 0.5902, 0.6316], ["O", 0.0269, 0.3712, 0.7542], ["Zr", 0.4205, 0.2451, 0.7238], ["O", 0.9378, 0.0949, 0.1614], ["O", 0.7583, 0.506, 0.4429], ["O", 0.0222, 0.9119, 0.6228], ["O", 0.5189, 0.092, 0.0537], ["O", 0.842, 0.1517, 0.3808], ["O", 0.7737, 0.8085, 0.5173], ["Zr", 0.1208, 0.7624, 0.6848], ["O", 0.2621, 0.7344, 0.7991], ["O", 0.9612, 0.5237, 0.9958], ["O", 0.3921, 0.048, 0.8275], ["Zr", 0.1093, 0.5095, 0.0804], ["Zr", 0.8004, 0.5825, 0.0212], ["Ta", 0.6771, 0.1118, 0.0453], ["O", 0.729, 0.2088, 0.9113], ["O", 0.2393, 0.1679, 0.6904], ["O", 0.558, 0.1328, 0.6815], ["O", 0.9609, 0.2513, 0.9525], ["O", 0.3762, 0.7314, 0.1101], ["O", 0.469, 0.599, 0.818], ["Zr", 0.6886, 0.4132, 0.6035]]}, "run_times": ["r²SCAN and HSE06 on the channel's crystal in our DFT code (8 atoms): 26 s on 16 vCPUs (Intel Xeon).", "melt, quench and vibrations of the glass with PET-MAD, 6 runs (104 atoms): 978 to 2,252 s each on 4 vCPUs (AMD EPYC, Intel Xeon).", "r²SCAN relaxation of the glass in our DFT code, 6 runs (104 atoms): 138 to 628 s each on 16 vCPUs (AMD EPYC, Intel Xeon).", "levels of the glass in our DFT code, once with HSE06 and twice with dielectric-dependent PBE0, 6 runs (104 atoms): 210 to 450 s each on 16 vCPUs (AMD EPYC).", "melt and quench of the insulator on the channel with PET-MAD, 10 runs (208 atoms): 458 to 1,160 s each on 16 vCPUs (AMD EPYC, Intel Xeon).", "r²SCAN relaxation of the stack in our DFT code, 10 runs (208 atoms): 94 to 381 s each on 16 vCPUs (AMD EPYC, Intel Xeon)."]}